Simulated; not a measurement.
{"formula": "ZrIrSn", "space_group": "P-62m", "property": "Mössbauer parameters", "of": {"nucleus": "119Sn"}, "method": {"name": "r²SCAN", "program": "dft", "known_error": "In our tests its isomer shifts missed 27 measured ones by 0.12 mm/s on average, and its splittings were typically a quarter off, and too large for tin(II)."}, "notes": ["The parameters are for atoms at rest. Velocities are for the γ ray of 23.87 keV. The splitting has the sign of eQVzz, for the excited level's tabulated quadrupole moment Q of −132 mb (Stone, IAEA, INDC(NDS)-0833, 2021).", "The isomer shift is against CaSnO₃ or SnO₂, from the density at the nucleus by a straight line that is fitted to the measured shifts of 27 sites. How well it ranks similar crystals hasn't been tested.", "Spin–orbit coupling is left out, which can move the gradients at and beside Ir and Sn. In our tests it moved some heavy elements' by next to nothing, and Bi's in Bi₂Se₃ by over half.", "The remaining notes are on the crystal's structure and ground state.", "A real form can lie above another if it is made at high pressure or temperature. DFT can also misrank two forms, as r²SCAN puts rutile above anatase, and hcp Co above bcc."], "values": {"sites": {"Sn": {"isomer_shift_mm_per_s": 1.41, "quadrupole_splitting_mm_per_s": 0.28, "Vzz_1e21_V_per_m2": -3.38, "asymmetry": 0.07, "Vzz_axis": "at right angles to c"}}}, "structure": {"cell": {"a": 7.314, "c": 3.745}, "sites": [["Zr", "3f", 0.3956, 0, 0], ["Ir", "1a", 0, 0, 0], ["Ir", "2d", "1/3", "2/3", 0.5], ["Sn", "3g", 0.7336, 0, 0.5]], "relaxed_in": "r²SCAN", "starting_structure": "a measured one from the Crystallography Open Database"}, "ground_state": {"method": "r²SCAN", "program": "dft", "energy_above_hull_meV_per_atom": 18, "magnetic_order": "none"}, "notes_on_the_results": {"notes": ["By Löwdin's projections, Sn's valence shell holds 1.32 s and 3.03 p electrons, of which the p orbital along the axis of Vzz holds 1.06 electrons, and the two across it 0.99 each on average. These counts move charge from anions to cations, so they compare only between sites with like neighbours, and to about 0.03 electron. In our tests an imbalance of under 0.2 electron followed the gradient poorly. In a few test crystals an s electron was worth about +3.6 mm/s of shift, and a p electron −0.4.", "The remaining notes are on the crystal's structure and ground state.", "The crystal lies 18 meV per atom above another structure of this formula, one from the Materials Project in space group P-62c."]}, "run_times": {"this_property": ["r²SCAN single point with electric field gradients (9 atoms, 2,662 k-points): 18 s on 16 vCPUs (AMD EPYC).", "r²SCAN single point with electric field gradients (9 atoms, 1,377 k-points): 83 s on 4 vCPUs (Intel Xeon).", "r²SCAN single point (9 atoms, 637 k-points): 29 s on 4 vCPUs (AMD EPYC).", "Together these used 12 vCPU-minutes."]}}